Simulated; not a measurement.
{"formula": "Ho2SiO4S", "space_group": "Pbcm", "property": "band gap", "method": {"name": "HSE06, without phonons or spin–orbit coupling", "program": "our DFT code", "known_error": "In our tests on six semiconductors with 4f electrons in the core, HSE06's gap was narrower than the measured one, mostly an edge of absorption, by 0.35 eV on average and by up to 0.6."}, "notes": ["Real 4f levels can lie within the gap, and absorb light below it.", "Coordinates of k are in the reciprocal axes of the conventional cell.", "The remaining notes are on the crystal's structure and ground state.", "Ho is calculated as trivalent, with its 4f electrons held in the core, so their moment and levels are left out. Its PAW file is pslibrary's, regenerated with an added f projector that was set by agreement with VASP."], "values": {"band_gap_eV": 3.76, "gap_type": "indirect, but nearly direct", "valence_top_at": "zone-boundary point k = (0.5, 0, 0)", "conduction_bottom_at": "Γ", "least_direct_gap_eV": 3.79, "least_direct_gap_at": "Γ"}, "structure": {"cell": {"a": 6.016, "b": 6.866, "c": 10.594}, "sites": [["Ho", "4c", 0.1129, 0.25, 0], ["Ho", "4d", 0.3482, 0.528, 0.25], ["Si", "4c", 0.6182, 0.25, 0], ["O", "8e", 0.2182, 0.5669, 0.0294], ["O", "8e", 0.455, 0.2395, 0.6224], ["S", "4d", 0.0384, 0.8295, 0.25]], "relaxed_in": "r²SCAN", "starting_structure": "a measured one from the Crystallography Open Database"}, "ground_state": {"method": "r²SCAN", "program": "our DFT code", "energy_above_hull_meV_per_atom": 0, "band_gap_eV": 3.12, "magnetic_order_without_4f_moments": "none"}, "run_times": {"this_property": ["Our DFT code, HSE06 single point with band energies (32 atoms, 18 k-points, bands at 6 k-points): 5.0 min on 16 vCPUs (AMD EPYC)."]}}